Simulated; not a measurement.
{"formula": "VFeRu", "space_group": "P-3m1", "property": "magnetic ground state among collinear orders", "method": {"name": "r²SCAN", "program": "dft", "known_error": "On metals of V to Ni other than oxides and halides in our tests, it told rightly whether a magnet has a net moment or is an antiferromagnet in 82 of 96, made strong magnets' net moments 14% too large on average, and gave moments to 13 of 22 that have no magnetic order. Its competing phases and elements may have used any of our builds. Put on one zero, their energies agreed within 0.13 meV per atom in nine of ten, but about one magnetic run in fifty ended in another state."}, "notes": ["The moments are spins alone, and a site's is that within a sphere whose radius is about 0.4 of its atom's shortest bond.", "A label such as Fe1 counts that element's sites, in the structure's order.", "The polarisation is averaged over about 0.1 eV.", "Moments that are too large can reverse the polarisation's sign, as they do in iron.", "r²SCAN puts the magnetic metals Cr, Fe and Co too low in energy beside many of their compounds, so one that has been made can seem unstable, most of all where that element is among its competing phases.", "In our tests r²SCAN made most magnetic metals' net moments too large, a few by over half. A weak moment can be several times too large, and even a large one may not be real."], "caution": "Some of these results are doubtful; see the notes after them.", "structure": {"cell": {"a": 4.21, "c": 5.065}, "sites": [["V", "2d", "1/3", "2/3", 0.171], ["Fe", "1a", 0, 0, 0], ["Fe", "1b", 0, 0, 0.5], ["Ru", "2d", "1/3", "2/3", 0.679]], "relaxed_in": "r²SCAN", "starting_structure": "a calculated one from the Alexandria database"}, "values": {"magnetic_order": "ferrimagnetic", "kind_of_order_is_decided_in_this_method": true, "net_moment_μB_per_formula_unit": 2.83, "magnetisation_T": 0.85, "site_moments_μB": {"V": -0.36, "Fe1": 2.59, "Fe2": 3.18, "Ru": 0.49}, "spin_polarisation_at_fermi_level_percent": 25, "list_of_orders": [{"order": "parallel spins on Fe1 and Fe2 with V opposed", "energy_meV_per_magnetic_atom": 0}, {"order": "spins opposed in none of the Fe1–Fe2 pairs at 2.53 Å, 1/3 of the Fe1–Fe1 pairs at 4.21 Å and 1/3 of the Fe2–Fe2 pairs at 4.21 Å", "energy_meV_per_magnetic_atom": 48}, {"order": "spins opposed in none of the Fe1–Fe2 pairs at 2.53 Å, 2/3 of the Fe1–Fe1 pairs at 4.21 Å and 2/3 of the Fe2–Fe2 pairs at 4.21 Å", "energy_meV_per_magnetic_atom": 90}, {"order": "spins opposed in all of the Fe1–Fe2 pairs at 2.53 Å, 2/3 of the Fe1–Fe1 pairs at 4.21 Å and 2/3 of the Fe2–Fe2 pairs at 4.21 Å", "energy_meV_per_magnetic_atom": 277}]}, "ground_state": {"method": "r²SCAN", "program": "dft", "energy_above_hull_meV_per_atom": 30}, "notes_on_the_results": {"notes": ["By their coarse meshes of k-points, the list's energies can be several meV off.", "This is the lowest state found from 11 collinear starts. The list's distances and energies, per Fe, are from rougher runs with fewer k-points, on the structure relaxed from parallel spins. With the two compared states relaxed and with the full k-points, the best other state of short period whose large spins aren't parallel (spins opposed in none of the Fe1–Fe2 pairs at 2.53 Å, 2/3 of Fe1–Fe1 at 4.21 Å and 2/3 of Fe2–Fe2 at 4.21 Å) lies 87 meV per Fe higher. An order that turns over less often, as with two layers up and two down, or unevenly, as with one spin in four, lies closer to parallel spins, at +45 meV per Fe with the full k-points, but isn't counted as the best other state. The list leaves out further states, from +135 up."]}}